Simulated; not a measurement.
{"formula": "OsSb2", "space_group": "Pnnm", "property": "an insulator's quasiparticle gap, as photoemission measures it", "method": {"name": "G₀W₀, starting from the crystal as relaxed in r²SCAN", "program": "dft", "settings": {"start": "PBE"}, "as_run": ["G₀W₀ from PBE, by the DFT code, on the structure that r²SCAN relaxed in the DFT code, with the screening's full dependence on frequency and without spin–orbit coupling or phonons."], "by_quantity": ["band gap, least direct gap: G₀W₀ from PBE"], "in_general": "One step of many-body perturbation theory corrects a starting functional's band edges for screened exchange and correlation. Excitons, phonons and spin–orbit coupling, which usually lower absorption edges, are left out. Started from r²SCAN it averaged 0.1 eV above 24 simple solids' measured gaps, and started from HSE06 0.3, scattering by 0.2. From r²SCAN, shallow filled d levels left gaps too narrow, by 1.4 eV in CuCl and 0.5 in ZnO, probably partly because our basis is incomplete. The DFT code calculates the quasiparticle levels. Our own scripts extrapolate them in plane waves and k-points, interpolate the corrections onto the crystal's denser bands, and for heavy atoms may estimate spin–orbit coupling from its effect in r²SCAN.", "caveats": ["One step of GW depends on its start. From PBE it usually leaves gaps too narrow, most with shallow filled d levels, or where it more than doubles PBE's gap."]}, "notes": ["G₀W₀ from PBE, by the DFT code, on the structure that r²SCAN relaxed in the DFT code, with the screening's full dependence on frequency and without spin–orbit coupling or phonons."], "caution": "Some of these results are doubtful; see the notes after them.", "values": {"band_gap_by_G₀W₀_from_PBE_in_eV": 0.56, "least_direct_gap_by_G₀W₀_from_PBE_in_eV": 1.01, "excess_of_the_least_direct_gap_over_the_band_gap_by_G₀W₀_from_PBE_in_eV": 0.45}, "structure": {"cell": {"a": 5.967, "b": 6.723, "c": 3.243}, "sites": [["Os", "2a", 0, 0, 0], ["Sb", "4g", 0.1819, 0.3589, 0]], "relaxed_in": "r²SCAN", "starting_structure": "a measured one from the Crystallography Open Database"}, "notes_on_the_results": {"notes": ["Band gap by G₀W₀: 0.56 eV, indirect, from the zone-boundary point k = (0.5, 0.5, 0.5) to a point near k = (0, 0, 0.26). The least direct gap is 1.01 eV, at a point near k = (0, 0.23, 0.25). Here k is in the reciprocal axes of the conventional cell.", "In PBE, G₀W₀'s two edge states lie 0.33 eV apart. With bare exact exchange in place of PBE's exchange and correlation they would lie 4.3 eV apart, so screening takes back 3.7 eV. The quasiparticles' weights Z are 0.78 at the top and 0.75 at the bottom.", "Convergence: 128 k-points, with the screening and the empty bands cut off at 100 eV, give an unconverged 0.80 eV. Extrapolating the mesh, from 54 and 128 points, changes that by 0.00 eV. Extrapolating the basis, by runs with harder PAW files and cutoffs of up to 260 eV on a coarser mesh, and by a remainder that is fitted to higher cutoffs in small cells, changes it by −0.23 eV. An edge lies between the mesh's points, where the correction is interpolated. The numerical error is about ±0.07 eV, mostly from the basis.", "Spin–orbit coupling widens r²SCAN's gap by 0.06 eV."], "on_the_method": {"caveats": ["An edge lies between the mesh's points, where the correction is interpolated. The numerical error is about ±0.07 eV, mostly from the basis."], "uncertainty_of_the_calculation": {"band gap": "0.07 eV"}}}, "run_times": {"this_calculation": ["G₀W₀@PBE quasiparticle energies with their ground state, 5 runs (6 atoms): from 19 s (6 k-points, 341 bands, 100 eV screening cutoff) to 7.8 min (6 k-points, 1,296 bands, 260 eV screening cutoff) on 4 vCPUs (Intel Xeon), summing to 15 min.", "G₀W₀@PBE quasiparticle energies with their ground state (6 atoms, 128 k-points, 341 bands, 100 eV screening cutoff): 8.9 min on 16 vCPUs (AMD EPYC).", "r²SCAN single point with band energies, 2 runs (6 atoms, 168 k-points): 9 s (bands at 2 k-points) and 10 s (bands at 38 k-points) on 4 vCPUs (Intel Xeon).", "r²SCAN+SOC single point with band energies (6 atoms, 108 k-points, with a search for the band edges over many further k-points): 9 s on 16 vCPUs (AMD EPYC).", "Together these used 3.5 vCPU-hours."]}}